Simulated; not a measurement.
{"formula": "Na3Ca2NpSe6", "space_group": "C2/m", "property": "effective masses", "method": {"name": "r²SCAN+rVV10 without spin–orbit coupling or phonons, as the bare bands' conductivity masses, averaged over each edge's carriers at 300 K", "program": "The DFT code and BoltzTraP2 26.3.1"}, "notes": ["A carrier's mass is the harmonic mean over directions.", "The distance to the next band is the least at one k-point, among the states within 0.1 eV of the edge.", "The moments are held in their order, which a real crystal may have lost at 300 K. Another order, even of nearly the same energy, can halve or double a heavy mass.", "In reality an actinide's 5f bands are much changed by spin–orbit coupling and by correlation, which are left out, so the figures for any edge that is made of them are only a rough guide.", "The remaining notes are on the crystal's structure and ground state.", "A partly filled 5f shell has several states in r²SCAN, and a calculation can end in one that is up to 0.1 eV per atom above the lowest, with another gap and another ranking of the magnetic orders.", "The ground state's moments on neptunium are the spins alone, without the orbital moments that spin–orbit coupling brings. The real moments on neptunium, and their order, may be quite different, or they may vanish.", "r²SCAN puts the filled 5f levels of neptunium too high and the empty ones too low, so the real gap may be much wider than r²SCAN's.", "r²SCAN+rVV10 can choose the wrong magnetic order, or give one to a crystal that really has none."], "caution": "Some of these results are doubtful; see the notes after them.", "values": {"electron_mass_mₑ": 3.8, "electron_masses_by_direction_mₑ": {"along a": 1.4, "along b": 19, "normal to the ab plane": 32}, "electron_density_of_states_mass_mₑ": 5.9, "effective_density_of_conduction_states_at_300_K_per_cm3": 3.6e+20, "distance_to_the_next_conduction_band_of_its_spin_eV": 0.0, "hole_mass_mₑ": 4.9, "hole_masses_by_direction_mₑ": {"at 2° from a": 2.2, "at 2° from the normal to the ab plane": 11, "along b": 13}, "hole_density_of_states_mass_mₑ": 5.0, "effective_density_of_valence_states_at_300_K_per_cm3": 2.8e+20, "distance_to_the_next_valence_band_of_its_spin_eV": 0.02}, "structure": {"cell": {"a": 7.169, "b": 12.436, "c": 7.262, "beta": 109.25}, "sites": [["Na", "2a", 0, 0, 0], ["Na", "4g", 0, 0.3298, 0], ["Ca", "4h", 0, 0.1671, 0.5], ["Np", "2d", 0, 0.5, 0.5], ["Se", "4i", 0.264, 0, 0.7319], ["Se", "8j", 0.2365, 0.3422, 0.7353]], "relaxed_in": "r²SCAN+rVV10", "starting_structure": "a calculated one from the Alexandria database"}, "ground_state": {"method": "r²SCAN+rVV10", "program": "dft", "energy_above_hull_meV_per_atom": 22, "magnetic_order": "antiferromagnetic"}, "notes_on_the_results": {"notes": ["The gap of these bands, 0.67 eV, is well under HSE06's, 1.13, so their edges may be other states than the real ones, or have other shapes.", "The magnetic cell is twice as large as the crystal's primitive cell. That folds the bands, so the next band can be the same one, brought from another wavevector."], "on_the_method": {"known_error": "We have no test on magnets or on bands as narrow as its electrons' and holes', whose masses depend strongly on the functional, and whose real carriers often hop as small polarons."}}, "run_times": {"this_property": ["r²SCAN+rVV10 single point with band energies, 6 runs (24 atoms, 80 k-points, spin-polarised): from 90 s (bands at 36 k-points) to 4.2 min (bands at 266 k-points) on 16 vCPUs, summing to 18 min.", "BoltzTraP2, band interpolation and Boltzmann transport (24 atoms, 14 bands, 498 irreducible k-points): 8 s on 4 vCPUs (Intel Xeon).", "Together these used 4.7 vCPU-hours."]}}